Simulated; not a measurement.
{"subject": "Segregation of Cu in place of W to the (114)[1-10] symmetric tilt boundary of WSi2 (C11b)", "series": ["Guests in place of W at the (114)[1-10] symmetric tilt boundary of WSi2 (C11b), in which the guest changes", "Cu in place of W at the grain boundaries of WSi2 (C11b), in which the boundary changes"], "method": "Plane-wave PAW r²SCAN, at a cutoff of 450 eV, with no spin–orbit coupling, zero-point energy or entropy. The periodic cell has 144 sites and one guest for every 0.82 nm² of the boundary, 9.1 Å from its images. Its size is fixed, and its second boundary, whose atoms are held, is 12.0 Å away. The learned potential PET-MAD proposed forms at the boundary from 37 starts. r²SCAN relaxed 5 of those forms, mostly the likeliest to be lowest. The perfect crystal, in a cell of 81 sites, was searched likewise. Throughout, the perfect crystal included, the guest replaces one W atom. It may prefer another sort of site, which isn't compared here. A guest beside a vacancy wasn't tried, and a large one may lie lower there. Relaxations ran to 0.015 eV/Å, looser than the program's default, on 4 k-points with a Gaussian smearing of 0.25 eV. Each energy is a single point on 29 k-points, at a smearing of 0.15 eV, with a search for lower electronic states, extrapolated to no smearing. In those the program solves a few k-points and interpolates to the rest, which isn't its default, and the search's trials take a coarser mesh. The other cells' meshes are about as dense. The other methods are such single points on r²SCAN's lowest structures, scaled to their own volume of WSi2: PBEsol (360 eV, lengths × 0.9988) and RPBE (360 eV, lengths × 1.011). Neighbours are an element's atoms up to 1.25 times as far as its nearest. A segregation energy is a form's energy less that of the guest's lowest form in the perfect crystal, so a negative one means that the boundary binds it. The perfect crystal's lowest form was also relaxed in r²SCAN in a cell of 432 sites. That changes its lowest energy by -0.04 eV in r²SCAN, -0.03 eV in PBEsol and -0.04 eV in RPBE, and the segregation energies count from there. Whether the guest would dissolve or precipitate isn't tested.", "known_errors": "In our tests on 6 cases in conducting compounds, twice the area moved the lowest segregation energy by 0.03 eV on average (3% of the mean size, and at most 0.05 eV), and the change in the work of separation by 0.02 eV on average (2% of the mean size, and at most 0.03 eV). Harder searches on other potentials found a form over 0.05 eV lower, in the bulk or at the boundary, in 1 of 20 random cases, and on the faces in 1 of 20. The wider cells were of NiAl, RuAl and TiN, the searches were in those, ZrN and TaN, and neither had a silicide or an antisite. In MoSi2 and WSi2 a defect's energy can converge slowly with the cell's size. So a weak binding's sign may differ at a lower coverage. ", "lab_check": "Too few measurements could be compared to pass or fail our segregation energies in conducting compounds. Against the only one, a loosely measured free energy in NiAl, r²SCAN bound the guest too strongly, by 438% of the measured size.", "clean_boundary": {"method": "r²SCAN", "crystal": "C11b", "disorientation_deg": 81.48, "energy_J_m2": 2.038, "excess_volume_A": 0.17, "work_of_separation_J_m2": 3.56, "roomiest_hole_radius_A": 2.04, "roomiest_hole_radius_in_the_bulk_A": 1.74, "repeat_in_coincidence_cells": 1, "found_by": "A search of 1,028 trials on interatomic potentials, ranked by the learned PET-MAD, varied the grains' slide, the boundary's number of atoms and its repeat, at the crystal's composition. r²SCAN relaxed the lowest candidates, and this is the lowest of those that ended soundly, or the simplest that ties with it. Another form lies within 3% of its energy."}, "in_the_perfect_crystal": [{"form": "in place of W", "r²SCAN": {"site_without_the_guest": {"neighbours": "10 Si at a mean 2.61 Å and 4 W at a mean 3.21 Å", "Voronoi_volume_A3": 13.4}, "guest_to_neighbours_A": {"Si": [2.62, 2.62, 2.62, 2.62, 2.62, 2.62, 2.62, 2.62, 2.63, 2.63], "W": [3.23, 3.23, 3.24, 3.24]}, "guest_Voronoi_volume_A3": 13.5, "largest_move_of_the_host_A": 0.02, "guest_Bader_charge_e": 0.06}}], "at_the_boundary": [{"form": "in place of W, 1.1 Å from the plane", "such_places_per_nm2": 3.68, "r²SCAN": {"site_without_the_guest": {"neighbours": "8 Si at a mean 2.55 Å and 5 W at a mean 3.31 Å", "Voronoi_volume_A3": 14.1}, "guest_to_neighbours_A": {"Si": [2.4, 2.42, 2.43, 2.48, 2.49, 2.55, 2.6, 2.97], "W": [2.96, 3.12, 3.27, 3.55]}, "guest_Voronoi_volume_A3": 13.9, "largest_move_of_the_host_A": 0.15, "guest_Bader_charge_e": -0.14, "segregation_energy_eV": -1.74}}, {"form": "in place of W, 2.1 Å from the plane (the roomiest site)", "such_places_per_nm2": 3.68, "r²SCAN": {"site_without_the_guest": {"neighbours": "9 Si at a mean 2.61 Å and 5 W at a mean 3.23 Å", "Voronoi_volume_A3": 14.2}, "guest_to_neighbours_A": {"Si": [2.43, 2.45, 2.5, 2.56, 2.57, 2.6, 2.68, 2.79, 2.93], "W": [2.96, 3.13, 3.16, 3.51]}, "guest_Voronoi_volume_A3": 14.0, "largest_move_of_the_host_A": 0.14, "guest_Bader_charge_e": -0.06, "segregation_energy_eV": -1.34}}, {"form": "in place of W, 0.1 Å from the plane", "such_places_per_nm2": 3.68, "r²SCAN": {"site_without_the_guest": {"neighbours": "10 Si at a mean 2.64 Å and 4 W at a mean 3.33 Å", "Voronoi_volume_A3": 14.2}, "guest_off_that_site_A": 0.71, "guest_to_neighbours_A": {"Si": [2.37, 2.4, 2.44, 2.5, 2.51, 2.73, 2.87], "W": [2.86, 2.99, 3.14]}, "guest_Voronoi_volume_A3": 14.3, "largest_move_of_the_host_A": 0.21, "guest_Bader_charge_e": -0.1, "segregation_energy_eV": -1.26}}, {"form": "in place of W, 2.5 Å from the plane", "such_places_per_nm2": 3.68, "r²SCAN": {"site_without_the_guest": {"neighbours": "10 Si at a mean 2.64 Å and 4 W at a mean 3.21 Å", "Voronoi_volume_A3": 13.9}, "guest_to_neighbours_A": {"Si": [2.42, 2.46, 2.5, 2.51, 2.6, 2.62, 2.68, 2.69, 3.01], "W": [3.05, 3.12, 3.18, 3.5]}, "guest_Voronoi_volume_A3": 14.0, "largest_move_of_the_host_A": 0.25, "guest_Bader_charge_e": -0.01, "segregation_energy_eV": -0.64}}, {"form": "in place of W, 3.6 Å from the plane (the tightest site)", "such_places_per_nm2": 3.68, "r²SCAN": {"site_without_the_guest": {"neighbours": "10 Si at a mean 2.62 Å and 4 W at a mean 3.21 Å", "Voronoi_volume_A3": 13.5}, "guest_to_neighbours_A": {"Si": [2.44, 2.51, 2.52, 2.58, 2.61, 2.63, 2.66, 2.67, 2.75, 3.0], "W": [2.99, 3.12, 3.32, 3.5]}, "guest_Voronoi_volume_A3": 13.6, "largest_move_of_the_host_A": 0.11, "guest_Bader_charge_e": 0.02, "segregation_energy_eV": -0.13}}], "lowest_form": {"segregation_energy_eV": {"r²SCAN": -1.74, "PBEsol": -1.48, "RPBE": -1.39}, "agreement": "The methods agree on the sign. In r²SCAN, PBEsol and RPBE the boundary binds the guest. They span 0.35 eV, or 20% of the largest."}, "cohesion": {"method": "The cell is parted at the weakest cut that was found for the clean boundary (others may be as weak) by 13 Å of vacuum, with a dipole correction, and relaxed. The change in the work of separation is the guest's energy on the faces less that in its lowest form at the boundary (Rice and Wang's measure), so a positive one strengthens it and a negative one embrittles it. This is ideal brittle parting, with no plasticity, and it matters only as far as the guest gathers there. r²SCAN relaxed 2 of the potential's forms on the faces.", "lab_check": "Too few measurements could be compared to pass or fail our changes to cohesion in conducting compounds. r²SCAN had the right sign for 0 of 2 guests that mechanical tests find to strengthen NiAl's boundaries, or for 2 of 2 with the guest left where the cut finds it. No other compound was checked.", "with_the_guest_in_its_lowest_form_on_or_just_under_either_face": {"form": "in place of W, 1.2 Å beneath the outermost plane of a face that ends in Si, though open to the vacuum", "r²SCAN": {"site_without_the_guest": {"neighbours": "7 Si at a mean 2.56 Å and 2 W at a mean 3.10 Å"}, "guest_to_neighbours_A": {"Si": [2.42, 2.45, 2.48, 2.49, 2.58, 2.65, 2.65], "W": [3.09, 3.1]}, "largest_move_of_the_host_A": 0.15, "guest_Bader_charge_e": -0.06, "change_in_work_function_eV": 0.12, "segregation_energy_eV": -2.91}, "change_in_work_of_separation_eV_per_guest": {"r²SCAN": -1.17, "PBEsol": -1.25, "RPBE": -1.16}, "at_this_coverage": {"r²SCAN": {"J_m2": -0.23, "percent_of_the_clean_work": -6.5}}, "agreement": "The methods agree on the sign. In r²SCAN, PBEsol and RPBE it lowers the work of separation of the boundary. They span 0.09 eV, or 7% of the largest."}, "with_the_guest_left_where_that_cut_finds_it": "the same form"}, "structure": {"about": "The lowest form at the boundary, relaxed in r²SCAN, in Å, from the guest outwards. The boundary is normal to z.", "cell": [[6.813, -5.988, 0.0], [6.813, 5.988, 0.0], [0.0, 0.0, 24.01]], "atoms": "Cu 0.00 0.00 0.00; Si -0.10 -0.85 -2.25; Si 2.20 0.87 -0.55; Si -1.13 -1.50 1.54; Si -0.41 2.35 0.68; Si -0.09 1.78 -1.74; Si -0.11 -2.53 -0.30; Si -2.38 0.89 -0.56; W 2.13 -1.66 -1.21; Si 1.47 -0.53 2.52; W -2.37 -1.65 -1.17; W 1.82 1.95 1.89; W -0.71 0.22 3.47; Si 2.19 0.06 -3.14; Si -3.07 -0.50 2.39; Si -2.37 0.06 -3.13; W -2.82 2.01 1.95; Si 1.89 -3.44 0.67; Si 3.29 -1.57 1.62; Si -0.65 2.74 3.04; Si 2.20 3.51 -0.24; W -0.08 0.89 -4.12; Si -2.36 3.54 -0.22; W 2.18 2.61 -2.62; W -0.10 -3.40 -2.65; Si -2.62 -3.43 0.71; W -2.37 2.61 -2.62; W -0.45 -3.98 1.89; W -0.12 4.29 -1.16; W 4.48 0.11 0.30; W -4.59 0.09 0.29; Si -0.64 -2.33 3.95; Si 0.98 4.35 1.56; Si 1.64 -3.21 3.05; Si 1.57 1.09 4.43; Si 2.18 -2.52 -3.61; Si -0.08 -1.69 -4.65; Si 4.43 -0.79 -2.13; Si -2.36 -2.52 -3.61; Si -0.09 3.48 -3.61; Si 4.45 1.75 -1.68; Si -4.65 -0.78 -2.13; W 3.81 0.25 3.49; Si -0.08 -5.15 -0.55; Si -4.63 1.75 -1.69; Si -2.90 -3.23 3.06; W 1.59 -1.49 4.95; Si -2.97 1.08 4.41; Si 1.62 3.66 3.93; Si -0.70 1.92 5.45; Si 2.19 1.73 -5.11; Si -2.36 1.74 -5.10; W -2.96 -1.48 4.88; Si -0.69 -0.63 5.89; Si 3.89 -2.32 3.96; W 2.19 -0.83 -5.61; W -2.34 -0.83 -5.61; W 4.46 0.89 -4.13; W -4.63 0.89 -4.13; W -5.29 0.23 3.44; Si 5.98 -0.51 2.42; Si -0.07 0.04 -6.57; Si 4.46 -1.67 -4.62; Si -0.69 -4.91 4.42; Si -0.08 2.59 -6.12; Si -0.08 -4.26 -5.11; W -0.68 4.50 4.91; Si -4.62 -1.68 -4.63; Si 3.84 1.92 5.45; Si 1.57 -4.07 5.44; Si 3.85 -0.63 5.91; Si 1.57 0.22 6.92; W 1.57 2.79 6.41; W -0.71 -3.20 6.40; Si 2.19 -3.40 -6.12; Si -2.35 -3.40 -6.12; Si 6.72 0.04 -3.12; Si -2.98 0.22 6.91; W -0.08 -2.55 -7.10; W -2.97 2.78 6.41; W -0.07 5.15 -5.60; Si -5.23 -0.64 5.89; Si 1.57 -2.36 7.40; Si 4.47 0.04 -6.56; Si 2.21 0.88 -7.59; W -0.71 1.06 7.87; Si -2.33 0.88 -7.59; Si -4.61 0.04 -6.56; W 2.19 3.44 -7.09; W -2.35 3.44 -7.09; Si -0.71 3.63 7.39; Si -2.98 -2.35 7.39; Si 2.16 -1.71 -8.07; Si -0.71 -1.51 8.40; Si -2.38 -1.71 -8.07; W -0.01 1.73 -8.55; W 3.83 1.06 7.88; Si -0.12 -0.80 -8.96; Si -0.11 4.28 -8.07; Si -0.06 -5.11 -7.59; Si 1.56 1.90 8.88; Si 6.11 0.22 6.91; Si 3.83 -1.51 8.41; W -5.25 1.06 7.87; W 1.55 -0.65 9.37; Si -2.98 1.90 8.89; Si 1.56 4.47 8.40; Si -0.71 -4.09 8.89; W 4.53 1.72 -8.55; W -4.55 1.72 -8.55; W -2.99 -0.65 9.37; Si 4.42 -0.80 -8.96; Si -4.66 -0.80 -8.96; Si -2.20 2.48 -9.58; Si 2.34 2.48 -9.58; Si 0.07 -3.51 -9.58; Si -0.71 2.74 9.86; W 2.02 -0.03 -10.07; Si -0.74 0.21 10.32; W -2.52 -0.03 -10.07; Si 1.56 -3.25 9.86; Si -2.98 -3.25 9.86; W -0.72 5.34 9.37; Si -1.81 -2.45 -10.45; Si 3.80 0.21 10.32; Si 0.46 3.54 -10.45; Si 2.73 -2.45 -10.45; W -0.69 -2.37 10.84; Si -0.39 -0.54 -11.32; W 1.58 3.62 10.84; Si -5.28 0.21 10.32; Si 1.51 1.09 11.46; W 3.85 -2.37 10.84; W -0.82 1.87 -11.72; Si -3.03 1.09 11.46; Si 1.55 -1.56 11.75; W 6.56 -0.03 -10.07; Si 4.15 -0.54 -11.32; Si -2.99 -1.56 11.75; Si -4.93 -0.54 -11.32; W 3.73 1.87 -11.72; Si -0.76 -4.90 11.46; W 1.45 -4.12 -11.72; Si -0.72 4.43 11.75"}, "run_times": ["relaxations with the learned potential PET-MAD, which propose the guest's sites, 3 runs (81 to 144 atoms): 75 to 176 s each on 16 vCPUs (AMD EPYC, Intel Xeon).", "r²SCAN relaxation, 14 runs (81 to 144 atoms): 51 to 1,789 s each on 8 vCPUs (AMD EPYC, Intel Xeon).", "r²SCAN single point, with a search for lower electronic states, in the DFT code, 4 runs (81 atoms): 228 to 267 s each on 8 vCPUs (AMD EPYC).", "PBEsol stresses of the perfect crystal, for its lattice, in the DFT code (3 atoms): 22 s on 16 vCPUs (AMD EPYC).", "PBEsol single point, with a search for lower electronic states, in the DFT code, 4 runs (81 atoms): 102 to 170 s each on 8 vCPUs (AMD EPYC).", "RPBE stresses of the perfect crystal, for its lattice, in the DFT code (3 atoms): 25 s on 16 vCPUs (AMD EPYC).", "RPBE single point, with a search for lower electronic states, in the DFT code, 4 runs (81 atoms): 116 to 337 s each on 8 vCPUs (AMD EPYC, Intel Xeon, Intel Xeon Platinum 8259CL).", "r²SCAN single point, with a search for lower electronic states, in the DFT code, 8 runs (144 atoms): 445 to 2,228 s each on 16 vCPUs (AMD EPYC, Intel Xeon).", "PBEsol single point, with a search for lower electronic states, in the DFT code, 4 runs (144 atoms): 161 to 485 s each on 16 vCPUs (AMD EPYC, Intel Xeon).", "RPBE single point, with a search for lower electronic states, in the DFT code, 3 runs (144 atoms): 179 to 480 s each on 16 vCPUs (AMD EPYC, Intel Xeon).", "RPBE single point, with a search for lower electronic states, in the DFT code, 3 runs (144 to 432 atoms): 23 to 37 s each on one H100.", "r²SCAN relaxation (432 atoms): 24 s on one H100.", "r²SCAN single point, with a search for lower electronic states, in the DFT code, 2 runs (432 atoms): 64 s each on one H100.", "PBEsol single point, with a search for lower electronic states, in the DFT code, 2 runs (432 atoms): 32 to 33 s each on one H100."]}